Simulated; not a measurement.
{"formula": "LaHBrF", "space_group": "R-3m", "property": "effective masses", "method": {"name": "r²SCAN+rVV10 without spin–orbit coupling or phonons, as the bare bands' conductivity masses, averaged over each edge's carriers at 300 K", "program": "The DFT code and BoltzTraP2 26.3.1"}, "notes": ["A carrier's mass is the harmonic mean over directions.", "The distance to the next band is the least at one k-point, among the states within 0.1 eV of the edge.", "Coordinates of k are in the reciprocal axes of the conventional cell.", "The remaining notes are on the crystal's structure and ground state.", "The gap of a halide in r²SCAN+rVV10 is typically 25 to 35% too narrow, by our tests."], "caution": "Some of these results are doubtful; see the notes after them.", "structure": {"cell": {"a": 4.049, "c": 32.221}, "sites": [["La", "6c", 0, 0, 0.1106], ["H", "6c", 0, 0, 0.4457], ["Br", "6c", 0, 0, 0.2852], ["F", "6c", 0, 0, 0.1874]], "relaxed_in": "r²SCAN+rVV10", "starting_structure": "a calculated one, made by putting other elements into a structure from the Materials Project or the Crystallography Open Database and relaxing it with the learned potential PET-OMat"}, "values": {"electron_mass_mₑ": 5.0, "electron_masses_by_direction_mₑ": {"in the ab plane": 4.3, "along c": 7.1}, "electron_density_of_states_mass_mₑ": 7.2, "effective_density_of_conduction_states_at_300_K_per_cm3": 4.8e+20, "conduction_bottom_at": "zone-boundary point k = (0, 0.5, 1)", "distance_to_the_next_conduction_band_eV": 0.17, "hole_mass_mₑ": 2.0, "hole_masses_by_direction_mₑ": {"in the ab plane": 2.9, "along c": 1.3}, "hole_density_of_states_mass_mₑ": 2.5, "effective_density_of_valence_states_at_300_K_per_cm3": 9.8e+19, "valence_top_at": "Γ", "distance_to_the_next_valence_band_eV": 0.22}, "ground_state": {"method": "r²SCAN+rVV10", "program": "dft", "energy_above_hull_meV_per_atom": 19, "magnetic_order": "none"}, "notes_on_the_results": {"on_the_method": {"known_error": "We have no test on bands as narrow as its electrons', whose masses depend strongly on the functional, and whose real carriers often hop as small polarons, while in our tests the holes' masses of nine semiconductors were 13% off HSE06's."}}, "run_times": {"this_property": ["r²SCAN+rVV10 single point with band energies, 2 runs (8 atoms, 100 k-points): 12 s (bands at 49 k-points) and 18 s (bands at 63 k-points) on 4 vCPUs (Intel Xeon).", "r²SCAN+rVV10 single point with band energies, 3 runs (8 atoms, 100 k-points): from 5 s to 12 s (both of those: bands at 320 k-points) on 16 vCPUs, summing to 27 s.", "BoltzTraP2, band interpolation and Boltzmann transport (8 atoms, 8 bands, 268 irreducible k-points): 6 s on 4 vCPUs (AMD EPYC).", "Together these used 9.6 vCPU-minutes."]}}